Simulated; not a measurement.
{"formula": "BaSr3Pb2", "space_group": "Pmc2_1", "property": "electric field gradients and quadrupole couplings", "method": {"name": "r²SCAN", "program": "dft", "known_error": "In our tests on 74 crystals, 83 quadrupole couplings of various elements lay typically 10% from the measured ones, and within 25% four times in five, though small ones can be far off."}, "notes": ["The gradients are for atoms at rest. Vzz is the tensor's principal value of largest size. A coupling is the size of eQVzz/h, for the isotope's tabulated quadrupole moment Q (Stone, IAEA, INDC(NDS)-0833, 2021). A site's number counts its element's sites in the structure's order.", "Spin–orbit coupling is left out, which can move the gradients at and beside Pb. In our tests it moved some heavy elements' by next to nothing, and Bi's in Bi₂Se₃ by over half.", "We haven't compared a gradient at Pb1 and Pb2 with measurement, so the known error doesn't cover it.", "The remaining notes are on the crystal's structure and ground state.", "The ground state's two gaps alone don't show whether spin–orbit coupling has inverted the bands.", "Without spin–orbit coupling, the gap in r²SCAN of a compound of Pb, Bi or Po can be far wider than the real one, as it is in PbTe and Bi₂Te₃.", "With spin–orbit coupling a gap in r²SCAN is usually too narrow, unless the bands are inverted, so it needn't be nearer the real one than the gap without."], "values": {"sites": {"Ba": {"Vzz_1e21_V_per_m2": 5.35, "asymmetry": 0.35, "Vzz_axis": "at 14° to its shortest bond (to Pb)", "isotope": "137Ba", "quadrupole_coupling_size_MHz": 30.5, "highest_NQR_line_MHz": 15.6}, "Sr1": {"Vzz_1e21_V_per_m2": 2.28, "asymmetry": 0.11, "isotope": "87Sr", "quadrupole_coupling_size_MHz": 16.8, "highest_NQR_line_MHz": 2.8}, "Sr2": {"Vzz_1e21_V_per_m2": 1.94, "asymmetry": 0.07, "isotope": "87Sr", "quadrupole_coupling_size_MHz": 14.3, "highest_NQR_line_MHz": 2.39}, "Sr3": {"Vzz_1e21_V_per_m2": 1.73, "asymmetry": 0.65, "isotope": "87Sr", "quadrupole_coupling_size_MHz": 12.7, "highest_NQR_line_MHz": 2.05}, "Pb1": {"Vzz_1e21_V_per_m2": 1.49, "asymmetry": 0.34}, "Pb2": {"Vzz_1e21_V_per_m2": -8.9, "asymmetry": 0.57}}}, "structure": {"cell": {"a": 5.479, "b": 10.187, "c": 8.781}, "sites": [["Ba", "2a", 0, 0.0697, 0], ["Sr", "2a", 0, 0.3286, 0.3693], ["Sr", "2b", 0.5, 0.1781, 0.6703], ["Sr", "2b", 0.5, 0.4283, 0.0426], ["Pb", "2a", 0, 0.357, 0.7609], ["Pb", "2b", 0.5, 0.1474, 0.277]], "relaxed_in": "r²SCAN", "starting_structure": "a calculated one from the Alexandria database"}, "ground_state": {"method": "r²SCAN", "program": "dft", "energy_above_hull_meV_per_atom": 3, "magnetic_order": "none"}, "run_times": {"this_property": ["r²SCAN single point with electric field gradients (12 atoms, 90 k-points): 53 s on 4 vCPUs (Intel Xeon)."]}}